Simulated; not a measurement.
{"formula": "FeAl(BO3)2", "space_group": "R-3", "property": "quasiparticle band gap", "method": {"name": "G₀W₀ from r²SCAN, without phonons or spin–orbit coupling, but for the values that name the coupling", "program": "VASP 6.6.1", "known_error": "In our tests on 16 magnetic insulators of 3d metals, G₀W₀ from r²SCAN missed the measured gap, mostly an optical one, by 0.35 eV on average and by 1.1 at worst, and was usually too narrow."}, "notes": ["The d orbitals of Fe are filled as in the ground state, but neither r²SCAN nor G₀W₀ has a U.", "Whether the gap is direct is judged in the zone of the magnetic cell, which is twice as large as the crystal's primitive cell and folds its bands.", "Excitations within a partly filled d shell can absorb light far below this gap.", "VASP gives the quasiparticle levels, in the ground state's magnetic order, and our own scripts extrapolate them in k-points and basis and interpolate them between k-points.", "The remaining notes are on the crystal's structure and ground state.", "r²SCAN+U can choose the wrong magnetic order, or give one to a crystal that really has none."], "caution": "Some of these results are doubtful; see the notes after them.", "values": {"band_gap_eV": 4.07, "gap_type": "direct, or nearly so", "least_direct_gap_eV": 4.07, "numerical_error_eV": 0.08, "band_gap_with_spin_orbit_eV": 4.06, "band_gap_in_r²SCAN_eV": 1.91, "quasiparticle_weight_at_valence_top": 0.73, "quasiparticle_weight_at_conduction_bottom": 0.64}, "structure": {"cell": {"a": 4.551, "c": 14.162}, "sites": [["Fe", "3a", 0, 0, 0], ["Al", "3b", 0, 0, 0.5], ["B", "6c", 0, 0, 0.2462], ["O", "18f", 0.0141, 0.3093, 0.2468]], "relaxed_in": "r²SCAN+U (U = 2.5 eV on Fe)", "starting_structure": "a calculated one from the Alexandria database"}, "ground_state": {"method": "r²SCAN+U", "program": "our DFT code", "energy_above_hull_meV_per_atom": 5, "band_gap_eV": 2.71, "magnetic_order": "antiferromagnetic"}, "notes_on_the_results": {"notes": ["Other k-points, in another valley or along a flat band, lie so near an edge in energy that whether the gap is direct is too close to tell.", "By their charge within the atoms' spheres, the states at the top are 61% O p and 24% Fe d, and those at the bottom 84% Fe d. In these runs r²SCAN's own gap is 1.91 eV. The electrons' permittivity ε∞, in the RPA on r²SCAN's orbitals, is 3.9 on the finest mesh. The quasiparticles' weights Z are 0.73 at the top and 0.64 at the bottom.", "Convergence: meshes of 8 and 12 k-points, with the screening and the empty bands cut off at 100 eV, put the two edge states 4.34 eV apart. Extrapolating the mesh changes that by +0.01 eV, and extrapolating the basis by −0.28 eV. These steps are numerical, and only their sum is G₀W₀'s gap. The basis's effect was found on a coarse mesh, with cutoffs of up to 340 eV, and carried to these states by a fit on their orbitals. The gap's numerical error is about ±0.08 eV, mostly from the basis.", "With spin–orbit coupling and the spins along c, the gap is 4.06 eV. The shifts are those of like states in self-consistent r²SCAN+U, at the edges' k-points and others near them in energy. That run has a U of 4 eV, starts from the collinear filling of the d orbitals, and tries no other."]}, "run_times": {"this_property": ["Our DFT code, r²SCAN+U single point with band energies (20 atoms, 224 k-points, bands at 5 k-points, spin-polarised): 31 s on 16 vCPUs (Intel Xeon)."]}}